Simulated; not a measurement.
{"formula": "Pb3Mg3(TeO6)(PO4)2", "space_group": "P321", "property": "electric field gradients and quadrupole couplings", "method": {"name": "r²SCAN", "program": "dft", "known_error": "In our tests on 74 crystals, 83 quadrupole couplings of various elements lay typically 10% from the measured ones, and within 25% four times in five, though small ones can be far off."}, "notes": ["The gradients are for atoms at rest. Vzz is the tensor's principal value of largest size. A coupling is the size of eQVzz/h, for the isotope's tabulated quadrupole moment Q (Stone, IAEA, INDC(NDS)-0833, 2021). A site's number counts its element's sites in the structure's order.", "Spin–orbit coupling is left out, which can move the gradients at and beside Pb and Te. In our tests it moved some heavy elements' by next to nothing, and Bi's in Bi₂Se₃ by over half.", "We haven't compared a gradient at Pb with measurement, so the known error doesn't cover it.", "The remaining notes are on the crystal's structure and ground state.", "The gap in r²SCAN is typically 20 to 30% too narrow, by our tests.", "With spin–orbit coupling a gap in r²SCAN is usually too narrow, so it needn't be nearer the real one than the gap without."], "structure": {"cell": {"a": 8.426, "c": 5.217}, "sites": [["Pb", "3e", 0.4026, 0, 0], ["Mg", "3f", 0.7493, 0, 0.5], ["P", "2d", "1/3", "2/3", 0.5472], ["Te", "1a", 0, 0, 0], ["O", "2d", "1/3", "2/3", 0.2542], ["O", "6g", 0.0878, 0.213, 0.2147], ["O", "6g", 0.1954, 0.7199, 0.6576]], "relaxed_in": "r²SCAN", "starting_structure": "a measured one from the Crystallography Open Database"}, "values": {"sites": {"Pb": {"Vzz_1e21_V_per_m2": -34.6, "asymmetry": 0.58}, "Mg": {"Vzz_1e21_V_per_m2": -1.63, "asymmetry": 0.64, "Vzz_axis": "at 26° to its shortest bond (to O)", "isotope": "25Mg", "quadrupole_coupling_size_MHz": 7.86, "highest_NQR_line_MHz": 2.21}, "P": {"Vzz_1e21_V_per_m2": -1.4, "asymmetry": 0.0}, "Te": {"Vzz_1e21_V_per_m2": -0.28, "asymmetry": 0.0}, "O1": {"Vzz_1e21_V_per_m2": 7.54, "asymmetry": 0.0, "isotope": "17O", "quadrupole_coupling_size_MHz": 4.67, "highest_NQR_line_MHz": 1.4}, "O2": {"Vzz_1e21_V_per_m2": 9.84, "asymmetry": 0.38, "isotope": "17O", "quadrupole_coupling_size_MHz": 6.09, "highest_NQR_line_MHz": 1.78}, "O3": {"Vzz_1e21_V_per_m2": 8.02, "asymmetry": 0.24, "isotope": "17O", "quadrupole_coupling_size_MHz": 4.96, "highest_NQR_line_MHz": 1.47}}}, "ground_state": {"method": "r²SCAN", "program": "dft", "energy_above_hull_meV_per_atom": 0, "magnetic_order": "none"}, "run_times": {"this_property": ["r²SCAN single point with electric field gradients (23 atoms, 175 k-points): 13 s on 16 vCPUs (AMD EPYC)."]}}